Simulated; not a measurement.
{"formula": "SrY3Ru", "space_group": "P6_3/mmc", "property": "relaxed structure and formation energy", "method": {"name": "r²SCAN", "program": "dft", "known_error": "On alloys and other crystals with few anions or none in our tests, it missed measured formation enthalpies by 0.05 eV per atom and volumes by 1.5% on average. Its competing phases and elements may have used any of our builds. Put on one zero, their energies agreed within 0.13 meV per atom in nine of ten, but about one magnetic run in fifty ended in another state."}, "notes": ["A learned potential took the relaxation's first steps, and DFT finished it. No distortion of lower symmetry was looked for, except any that an order of spins or orbitals brings, so the crystal may be unstable against one.", "The hull is built from a list of measured and predicted phases of these elements, in the same method. Most of those were relaxed by a learned potential and then loosely by DFT, which in a few left the potential's cell as it was.", "In our tests the cohesive energies of 22 transition metals missed by 0.4 eV per atom on average, and a compound carries its elements' errors in proportion.", "The states at the Fermi level are averaged over about 0.1 eV.", "The formation energy is relative to fcc Sr (ferromagnetic in r²SCAN, unlike the real metal; the moments lower that metal by about 8 meV per Sr atom), hcp Y (ferromagnetic in r²SCAN, unlike the real metal; the moments lower that metal by about 40 meV per Y atom) and hcp Ru.", "Our list of phases has no other structure of this formula, so none was compared."], "caution": "Some of these results are doubtful; see the notes after them.", "structure": {"cell": {"a": 7.774, "c": 6.267}, "sites": [["Sr", "2c", "1/3", "2/3", 0.25], ["Y", "6h", 0.8339, 0.6678, 0.25], ["Ru", "2a", 0, 0, 0]], "relaxed_in": "r²SCAN", "before_relaxation": {"source": "a calculated one from the Open Quantum Materials Database", "space_group": "P6_3/mmc", "cell": {"a": 7.77, "c": 6.209}, "sites": [["Sr", "2c", "1/3", "2/3", 0.25], ["Y", "6h", 0.8321, 0.6642, 0.25], ["Ru", "2a", 0, 0, 0]]}}, "values": {"formation_energy_eV_per_atom": -0.193, "energy_above_hull_meV_per_atom": 42, "cohesive_energy_eV_per_atom": 4.28, "band_gap_eV": 0.0, "states_at_fermi_level_per_eV_per_atom": 0.63, "unenhanced_sommerfeld_coefficient_mJ_per_K2_per_mol_of_atoms": 1.48, "density_g_per_cm3": 4.61, "volume_Å3_per_atom": 32.8, "magnetic_order": "ferromagnetic", "kind_of_order_is_decided_in_this_method": false, "net_moment_μB_per_formula_unit": 0.89, "dimensions_of_bonding": 3, "is_polar": false, "nearest_neighbours_Å": {"Y–Ru": 2.73, "Sr–Y": 3.86}, "neighbours": {"Sr": "12 Y (6 at 3.86 and 6 at 3.89 Å) [anticuboctahedron]", "Y": "2 Ru at 2.73 Å (70° apart), 8 Y (4 at 3.85, 2 at 3.87 and 2 at 3.90 Å) and 4 Sr (2 at 3.86 and 2 at 3.89 Å)", "Ru": "6 Y at 2.73 Å and 2 Ru at 3.13 Å"}, "lowest_mixture_of_other_formulas": [{"formula": "Y3Ru", "space_group": "Pnma", "share_of_atoms": 0.8, "formation_energy_eV_per_atom": -0.293, "structure_is_from": "the Materials Project"}, {"formula": "Sr", "share_of_atoms": 0.2}], "energy_above_that_mixture_meV_per_atom": 42}, "notes_on_the_results": {"notes": ["The magnetic order is undecided, since a rougher run with opposed spins, which are slight within the atomic spheres, ended near or below parallel spins and wasn't followed up. DFT often gives a metal weak moments that the real one lacks, so this one's may not be real."]}, "run_times": {"relaxation_and_ground_state": ["The learned potential PET-MAD, first guess at the structure, which DFT may not use (10 atoms): 10 s on 4 vCPUs (Intel Xeon).", "r²SCAN single point, 8 runs (10 atoms): from 7 s (175 k-points, light settings) to 35 s (175 k-points, spin-polarised, light settings) on 4 vCPUs (Intel Xeon), summing to 2.7 min.", "r²SCAN single point, 3 runs (spin-polarised): from 16 s (10 atoms, 392 k-points) to 71 s (20 atoms, 126 k-points, light settings) on 16 vCPUs, summing to 2.5 min.", "r²SCAN relaxation, 2 runs (10 atoms, 150 k-points, 5 steps): 13 s (spin-polarised) and 14 s on 16 vCPUs (AMD EPYC).", "r²SCAN single point with band energies (10 atoms, 392 k-points, bands at 92 k-points, spin-polarised): 44 s on 16 vCPUs (Intel Xeon).", "Together these used 70 vCPU-minutes."]}}